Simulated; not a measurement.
{"formula": "Cu2Au4Zn", "space_group": "I4/mmm", "property": "band gap", "method": {"name": "HSE06, without phonons or spin–orbit coupling", "program": "dft", "known_error": "In our tests HSE06 closed several narrow gaps, of up to 0.3 eV, and an optical one of 0.75 eV. A zero can also be false where the real crystal has a lower symmetry."}, "structure": {"cell": {"a": 6.415, "c": 5.553}, "sites": [["Cu", "4c", 0, 0.5, 0], ["Au", "8f", 0.25, 0.25, 0.25], ["Zn", "2a", 0, 0, 0]], "relaxed_in": "r²SCAN", "starting_structure": "a calculated one from the Alexandria database"}, "values": {"band_gap_eV": 0.0, "band_gap_with_spin_orbit_eV": null}, "ground_state": {"method": "r²SCAN", "program": "dft", "energy_above_hull_meV_per_atom": 38, "band_gap_eV": 0.0, "band_gap_with_spin_orbit_eV": 0.0, "magnetic_order": "none"}, "notes_on_the_results": {"notes": ["HSE06 with spin–orbit coupling wasn't run, since so plain a metal would have no gap with it either."]}, "run_times": {"this_property": ["HSE06 single point with band energies (7 atoms, 5×5×5 k-mesh, bands at 10 k-points): 20 s on 16 vCPUs (AMD EPYC)."]}}